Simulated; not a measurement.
{"material": "amorphous SiO₂/largely crystalline HfO₂ with an oxide layer of 75% Li and 25% Y", "family": "dipole layers between amorphous silica and largely crystalline hafnia", "design": {"dopant": "Y", "codopant": "Li", "share": 75}, "added_cations_1e14_per_cm2": {"Li": 5.44, "Y": 1.81}, "method": "Learned potentials made this structure. NEP89 quenched the two films, and PET-MAD relaxed them, and then, with every mass set to 25 u, melted the middle of the stack at 5000 K, held it at 3200 K for 4.5 ps, cooled it to 1400 K in 9 ps and then to 100 K, and relaxed it. r²SCAN at 500 eV (PAW, Γ point, dipole correction) then relaxed it for up to 12 steps, towards 0.12 eV/Å. Atoms tagged 0 stayed where the potentials put them, and those tagged 2 moved as one body. The undoped stacks' and crystalline oxides' values were calculated beforehand in the DFT code, with the same PAW files. A threshold shift is the vacuum step of a blank, which is the same stack with a layer of HfO₂, less this stack's.", "check_against_measurements": "This method missed its check: for six elements, differences between mean shifts were 0.32 V off, where 0.25 was allowed and predicting no change gives 0.44. That supports a large change's direction, and not its size. The other quantities are unchecked. No measured shift was compared for Li. Measured with Y alone, in other stacks: −0.14 V for 0.1 nm of its oxide, and −0.22 V for 0.7 nm (Zheng et al., IEEE Transactions on Electron Devices, 2022).", "limits": "There is no silicon channel, gate metal or fixed charge, and the layer was put at the interface by hand. The potentials have no explicit long-range electrostatics. PET-MAD's energies favour large dipoles more than r²SCAN's do, so it probably exaggerates differences between layers. The slab's free faces can set its gap. The melt's height is fixed by an assumed volume for each oxide, which the added thickness mostly repeats.", "note": "This is one small glass. Its step scatters from glass to glass by 0.6 to 1.2 V, depending on the layer, so only the mean of many is a prediction. A state's shares are as the DFT code divides it among the atoms, and another division would give other shares.", "zero_of_the_shifts": "The blank only adds HfO₂ to HfO₂, which should shift nothing, yet its vacuum step lies 0.26 ± 0.05 V from that of the stack with no layer, for an unknown cause. So the zero of these shifts is unsure by about that much, and those from the blank were mostly more negative than the measured ones.", "threshold_shift_of_all_cells_V": {"mean": -0.751, "standard_error": 0.082, "cells": 127, "mean_from_the_stack_with_no_layer": -0.49}, "r2SCAN": {"vacuum_step_hafnia_less_silica_eV": -1.212, "slab_gap_eV": 3.656, "highest_filled_state_shares": {"Si": 0.05, "O": 0.94, "Hf": 0.01, "Li": 0.01, "Y": 0.0}, "lowest_empty_state_shares": {"Si": 0.0, "O": 0.4, "Hf": 0.6, "Li": 0.0, "Y": 0.0}, "threshold_shift_V": -0.316, "largest_force_left_eV_per_angstrom": 0.119, "dopants": {"Li": {"effective_coordination_number": 3.49, "oxygen_bond_angstrom": 1.964, "share_of_its_oxygens_on_Si": 0.2, "share_of_its_oxygens_on_Hf": 0.85}, "Y": {"effective_coordination_number": 4.73, "oxygen_bond_angstrom": 2.252, "share_of_its_oxygens_on_Si": 0.62, "share_of_its_oxygens_on_Hf": 0.38}}, "Si_O_Si_bridges": 42, "oxygens_on_one_Si": 12, "O_O_bonds": 0}, "structure_from_the_learned_potentials": {"cell_angstrom": [10.5, 10.5, 28.0], "elements": "Si O O O O O O O O O Si O Si O O Si Si Si O O O O Si O O O O O Si O O Si O O O Si Si O O O O O O O O Si O Si O O Si Si Si O Si Si Si Si O O Si O O Si O O O Si O O Si O O O Hf Hf Hf O O Hf Hf O O O O Hf O O O Hf O O Hf O O O Hf O O Hf Hf Hf O Hf O O O O Hf O Hf O O O Hf Hf O O O O Hf O Hf O Hf O O O O Hf O O O O O O O Hf O O O O Hf Hf O O O O Li Li Li O Li Y Y Li Li O", "tags": "10111111100010110000100100100100111111000100100010111111100011001100011121121111111122221112121212122121122122222111212221212212122211211121122211111111111111", "positions_angstrom": [[6.909, 4.435, 13.032], [1.604, 3.578, 8.669], [9.216, 1.444, 9.725], [10.441, 3.431, 10.773], [7.581, 5.409, 11.907], [8.047, 9.714, 9.897], [7.295, 0.067, 12.403], [5.348, 4.575, 13.194], [5.498, 9.82, 10.697], [5.848, 6.997, 9.032], [1.526, 3.075, 7.136], [8.261, 9.441, 5.404], [8.023, 1.443, 12.972], [1.726, 1.472, 7.07], [9.806, 6.883, 11.894], [0.841, 6.958, 11.311], [8.939, 3.014, 6.051], [4.393, 4.19, 7.078], [9.164, 0.213, 7.528], [5.529, 4.785, 6.019], [3.796, 1.41, 9.968], [5.599, 0.946, 6.233], [9.341, 0.075, 5.91], [1.838, 7.201, 12.566], [7.541, 5.536, 7.589], [2.897, 3.779, 6.472], [3.488, 1.089, 12.512], [0.413, 10.182, 5.648], [8.28, 0.438, 8.848], [3.788, 6.276, 14.952], [4.138, 5.215, 8.31], [7.196, 8.347, 6.037], [1.344, 5.551, 10.623], [7.329, 8.062, 11.715], [9.518, 1.471, 12.346], [10.233, 1.822, 10.922], [2.093, 8.614, 9.166], [7.746, 4.858, 14.411], [1.435, 9.415, 7.888], [3.192, 10.084, 6.0], [8.231, 4.339, 5.347], [8.034, 1.055, 14.555], [5.116, 2.912, 7.773], [6.744, 0.899, 8.563], [8.403, 6.701, 9.753], [7.1, 5.345, 6.029], [7.702, 2.66, 7.074], [7.386, 6.855, 8.533], [2.946, 9.52, 10.203], [7.171, 6.848, 5.349], [1.358, 3.997, 10.22], [4.308, 6.496, 9.268], [2.802, 1.685, 11.258], [7.336, 2.875, 12.72], [4.26, 10.372, 9.795], [8.265, 6.764, 11.362], [7.02, 9.537, 11.131], [1.708, 10.411, 6.632], [7.702, 8.119, 7.566], [9.097, 1.572, 5.259], [2.335, 0.454, 15.627], [9.57, 6.127, 15.65], [4.488, 10.1, 8.229], [6.295, 1.896, 7.371], [0.89, 8.015, 10.083], [1.231, 1.207, 10.897], [5.653, 8.899, 6.054], [4.717, 10.113, 6.62], [10.487, 3.394, 6.562], [2.577, 3.387, 11.192], [7.971, 6.253, 15.279], [3.153, 7.496, 8.655], [4.647, 5.986, 22.741], [1.178, 5.985, 19.138], [4.752, 5.733, 16.575], [6.086, 9.489, 21.214], [9.579, 1.132, 16.004], [3.617, 5.671, 18.353], [7.703, 7.54, 14.357], [4.917, 2.393, 17.437], [2.753, 7.556, 18.562], [0.996, 4.376, 17.136], [6.243, 2.612, 19.084], [5.46, 9.729, 15.02], [2.205, 5.988, 22.69], [0.835, 2.488, 21.209], [9.898, 9.488, 22.741], [4.971, 0.739, 20.923], [9.052, 4.657, 18.185], [1.683, 3.524, 15.382], [3.56, 0.738, 16.738], [10.22, 7.738, 20.926], [5.113, 9.656, 17.065], [4.972, 7.737, 20.927], [4.521, 7.639, 17.286], [10.221, 4.239, 20.925], [7.455, 9.414, 14.942], [2.205, 2.489, 22.682], [6.101, 0.894, 17.138], [8.752, 4.237, 22.318], [6.089, 2.488, 21.219], [7.196, 4.318, 18.577], [9.898, 5.988, 22.741], [7.254, 7.752, 18.46], [3.437, 9.491, 18.562], [4.971, 4.237, 20.927], [2.247, 0.736, 20.727], [5.975, 4.035, 16.951], [0.836, 5.989, 21.215], [2.205, 9.492, 22.687], [3.499, 4.236, 22.315], [7.456, 2.491, 22.697], [7.499, 4.234, 20.734], [2.273, 1.754, 14.715], [2.347, 4.084, 18.615], [10.315, 6.108, 17.581], [7.499, 0.743, 20.734], [0.973, 2.404, 19.082], [7.498, 7.738, 20.733], [4.646, 9.487, 22.738], [3.499, 0.736, 22.312], [1.073, 0.595, 16.718], [6.086, 5.987, 21.216], [1.613, 4.909, 14.068], [3.5, 7.736, 22.316], [7.456, 9.491, 22.687], [6.221, 9.373, 19.053], [2.249, 4.24, 20.728], [0.795, 9.752, 19.082], [8.75, 7.737, 22.317], [9.9, 2.487, 22.738], [10.22, 0.737, 20.923], [9.201, 7.644, 18.2], [8.946, 1.524, 17.762], [4.647, 2.485, 22.741], [3.502, 2.37, 18.848], [3.447, 3.777, 16.59], [2.219, 0.629, 18.626], [7.456, 5.989, 22.689], [7.049, 8.877, 16.79], [6.33, 6.02, 19.094], [2.248, 7.738, 20.732], [0.836, 9.488, 21.213], [8.752, 0.738, 22.317], [9.367, 9.67, 15.739], [2.486, 9.523, 14.944], [10.268, 2.882, 15.279], [6.975, 6.278, 16.59], [4.194, 10.349, 13.6], [7.218, 0.879, 18.692], [10.435, 9.027, 17.371], [4.118, 6.194, 10.814], [9.713, 4.484, 14.398], [1.943, 7.385, 14.762], [3.422, 5.261, 12.55], [9.841, 0.642, 19.12], [10.067, 3.107, 18.023], [1.423, 7.488, 17.016]]}, "structure_after_r2SCAN": {"cell_angstrom": [10.5, 10.5, 28.0], "elements": "Si O O O O O O O O O Si O Si O O Si Si Si O O O O Si O O O O O Si O O Si O O O Si Si O O O O O O O O Si O Si O O Si Si Si O Si Si Si Si O O Si O O Si O O O Si O O Si O O O Hf Hf Hf O O Hf Hf O O O O Hf O O O Hf O O Hf O O O Hf O O Hf Hf Hf O Hf O O O O Hf O Hf O O O Hf Hf O O O O Hf O Hf O Hf O O O O Hf O O O O O O O Hf O O O O Hf Hf O O O O Li Li Li O Li Y Y Li Li O", "tags": "10111111100010110000100100100100111111000100100010111111100011001100011121121111111122221112121212122121122122222111212221212212122211211121122211111111111111", "positions_angstrom": [[6.78, 4.437, 12.905], [1.604, 3.578, 8.669], [9.189, 1.454, 9.724], [10.402, 3.436, 10.766], [7.483, 5.413, 11.801], [8.036, 9.703, 9.874], [7.238, 0.065, 12.338], [5.219, 4.548, 13.072], [5.446, 9.8, 10.669], [5.848, 6.997, 9.032], [1.526, 3.075, 7.136], [8.261, 9.441, 5.404], [7.902, 1.476, 12.89], [1.726, 1.472, 7.07], [9.749, 6.872, 11.878], [0.77, 6.961, 11.254], [8.939, 3.014, 6.051], [4.393, 4.19, 7.078], [9.164, 0.213, 7.528], [5.529, 4.785, 6.019], [3.728, 1.4, 9.954], [5.599, 0.946, 6.233], [9.341, 0.075, 5.91], [1.777, 7.27, 12.474], [7.541, 5.536, 7.589], [2.897, 3.779, 6.472], [3.444, 1.063, 12.493], [0.413, 10.182, 5.648], [8.28, 0.438, 8.848], [3.63, 6.313, 14.808], [4.138, 5.215, 8.31], [7.196, 8.347, 6.037], [1.306, 5.544, 10.613], [7.27, 8.052, 11.647], [9.431, 1.495, 12.342], [10.183, 1.834, 10.934], [2.072, 8.589, 9.143], [7.579, 4.888, 14.29], [1.435, 9.415, 7.888], [3.192, 10.084, 6.0], [8.231, 4.339, 5.347], [7.8, 1.142, 14.474], [5.116, 2.912, 7.773], [6.744, 0.899, 8.563], [8.43, 6.707, 9.723], [7.1, 5.345, 6.029], [7.702, 2.66, 7.074], [7.386, 6.855, 8.533], [2.903, 9.498, 10.192], [7.171, 6.848, 5.349], [1.322, 3.988, 10.214], [4.301, 6.51, 9.246], [2.75, 1.679, 11.255], [7.222, 2.891, 12.554], [4.207, 10.366, 9.785], [8.214, 6.763, 11.32], [6.972, 9.529, 11.075], [1.708, 10.411, 6.632], [7.702, 8.119, 7.566], [9.097, 1.572, 5.259], [2.105, 0.529, 15.453], [9.364, 6.191, 15.511], [4.488, 10.1, 8.229], [6.295, 1.896, 7.371], [0.831, 7.987, 10.006], [1.174, 1.205, 10.918], [5.653, 8.899, 6.054], [4.717, 10.113, 6.62], [10.487, 3.394, 6.562], [2.528, 3.378, 11.191], [7.766, 6.296, 15.141], [3.15, 7.502, 8.614], [4.386, 6.02, 22.581], [0.936, 6.032, 18.987], [4.545, 5.761, 16.456], [5.825, 9.524, 21.054], [9.351, 1.223, 15.882], [3.38, 5.704, 18.224], [7.517, 7.594, 14.232], [4.683, 2.429, 17.272], [2.523, 7.59, 18.42], [0.758, 4.426, 16.994], [5.979, 2.64, 18.929], [5.242, 9.715, 14.87], [1.945, 6.022, 22.53], [0.575, 2.523, 21.049], [9.637, 9.522, 22.581], [4.71, 0.773, 20.763], [8.816, 4.728, 18.049], [1.452, 3.588, 15.24], [3.328, 0.792, 16.557], [9.959, 7.773, 20.766], [4.869, 9.686, 16.894], [4.711, 7.771, 20.767], [4.307, 7.667, 17.162], [9.961, 4.273, 20.765], [7.251, 9.464, 14.817], [1.945, 2.523, 22.522], [5.861, 0.924, 16.98], [8.491, 4.271, 22.158], [5.828, 2.522, 21.059], [6.971, 4.33, 18.435], [9.637, 6.022, 22.58], [7.001, 7.786, 18.308], [3.177, 9.532, 18.383], [4.71, 4.271, 20.766], [1.986, 0.77, 20.567], [5.758, 4.065, 16.804], [0.576, 6.023, 21.055], [1.945, 9.526, 22.527], [3.238, 4.27, 22.155], [7.196, 2.525, 22.537], [7.238, 4.268, 20.574], [2.008, 1.823, 14.534], [2.107, 4.12, 18.463], [10.074, 6.172, 17.441], [7.238, 0.778, 20.574], [0.713, 2.444, 18.922], [7.237, 7.772, 20.573], [4.386, 9.521, 22.578], [3.239, 0.77, 22.152], [0.846, 0.672, 16.55], [5.825, 6.021, 21.056], [1.396, 5.008, 13.967], [3.24, 7.771, 22.156], [7.195, 9.526, 22.527], [5.964, 9.402, 18.902], [1.988, 4.274, 20.568], [0.526, 9.813, 18.913], [8.49, 7.772, 22.157], [9.639, 2.521, 22.578], [9.959, 0.772, 20.763], [8.948, 7.692, 18.047], [8.687, 1.638, 17.623], [4.386, 2.52, 22.581], [3.248, 2.403, 18.675], [3.217, 3.84, 16.435], [1.968, 0.668, 18.458], [7.196, 6.023, 22.529], [6.821, 8.928, 16.652], [6.085, 6.031, 18.925], [1.988, 7.772, 20.572], [0.575, 9.522, 21.053], [8.491, 0.772, 22.157], [9.139, 9.75, 15.626], [2.265, 9.58, 14.798], [10.03, 2.968, 15.136], [6.746, 6.325, 16.43], [3.948, 10.184, 13.511], [6.959, 0.913, 18.54], [10.176, 9.076, 17.227], [4.074, 6.246, 10.79], [9.565, 4.598, 14.239], [1.764, 7.418, 14.649], [3.316, 5.321, 12.494], [9.606, 0.734, 18.96], [9.834, 3.194, 17.87], [1.204, 7.527, 16.871]]}, "run_times": ["melt and quench of 2 cells with the learned potential PET-MAD, 64 runs (158 atoms): 1,985 to 5,179 s each on 4 vCPUs (AMD EPYC, Intel Xeon).", "r²SCAN relaxation, 127 runs (158 atoms): 90 to 595 s each on 16 vCPUs (AMD EPYC, Intel Xeon).", "HSE06 single point, 4 runs (158 atoms): 403 to 1,016 s each on 16 vCPUs (AMD EPYC, Intel Xeon)."]}